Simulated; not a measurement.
{"formula": "AgRuSbO6", "space_group": "C2/c", "property": "Mössbauer parameters", "of": {"nucleus": "121Sb"}, "method": {"name": "r²SCAN", "program": "dft", "known_error": "In our tests its isomer shifts missed 16 measured ones by 0.5 mm/s on average, and its quadrupole couplings missed 83 measured ones of various elements, three of them Sb's, by 10% in the median."}, "notes": ["The parameters are for atoms at rest. Velocities are for the γ ray of 37.13 keV. The coupling is eQVzz, for the ground level's tabulated quadrupole moment Q of −543 mb (Stone, IAEA, INDC(NDS)-0833, 2021).", "The hyperfine field rests on the calculated magnetic order, leaves out its orbital and dipolar parts, and isn't given as a value. At Sb in Pd₂MnSb it was 15% too large (Phys. Rev. C 13, OSTI 7362589).", "The isomer shift is against InSb, from the density at the nucleus by a straight line that is fitted to the measured shifts of 16 sites. In our tests that line put InSb itself at +0.47 mm/s, and not at zero. How well it ranks similar crystals hasn't been tested.", "Spin–orbit coupling is left out, which can move the gradients at and beside Sb. In our tests it moved some heavy elements' by next to nothing, and Bi's in Bi₂Se₃ by over half.", "The gradients are those of the magnetic state, whose order, uneven filling of the orbitals or slight distortion can give a site a gradient or an asymmetry that the structure's symmetry forbids.", "The remaining notes are on the crystal's structure and ground state.", "Without a U, r²SCAN can turn an insulating oxide or halide with moments into a metal.", "The magnetic orders were compared without spin–orbit coupling, which is strong on Ru, and can change which is lowest.", "r²SCAN can give a metal moments that are too large, or that the real one lacks, and can choose the wrong order."], "caution": "The crystal's structure or ground state is in some doubt; see the notes after the results.", "structure": {"cell": {"a": 5.331, "b": 8.862, "c": 9.552, "beta": 96.31}, "sites": [["Ag", "4a", 0, 0, 0], ["Ru", "4e", 0, 0.33, 0.25], ["Sb", "4e", 0, 0.665, 0.25], ["O", "8f", 0.1058, 0.4912, 0.1383], ["O", "8f", 0.1629, 0.1802, 0.1366], ["O", "8f", 0.1711, 0.1855, 0.6368]], "relaxed_in": "r²SCAN", "starting_structure": "a calculated one from the Alexandria database"}, "values": {"sites": {"Sb": {"isomer_shift_mm_per_s": 6.96, "quadrupole_coupling_mm_per_s": -2.37, "Vzz_1e21_V_per_m2": 5.4, "asymmetry": 0.31, "Vzz_axis": "at 62° to its shortest bond (to O)", "contact_hyperfine_field_T": null}}}, "ground_state": {"method": "r²SCAN", "program": "dft", "energy_above_hull_meV_per_atom": 50, "magnetic_order": "ferrimagnetic", "kind_of_order_is_decided_in_this_method": false}, "notes_on_the_results": {"notes": ["At Sb the calculation gives a contact hyperfine field of +43.1 T, counted as positive along the crystal's net spin moment.", "By Löwdin's projections, Sb's valence shell holds 1.03 s and 1.74 p electrons, of which the p orbital along the axis of Vzz holds 0.56 electrons, and the two across it 0.59 each on average. These counts move charge from anions to cations, so they compare only between sites with like neighbours, and to about 0.03 electron. In our tests an imbalance of under 0.2 electron followed the gradient poorly. In a few test crystals an s electron was worth about −19 mm/s of shift, and a p electron +1.", "The remaining notes are on the crystal's structure and ground state.", "The crystal's relaxation began in space group P-31c with 18 atoms in the primitive cell, and didn't keep that symmetry.", "The magnetic order is undecided, since the lowest states are too close to rank with confidence."]}, "run_times": {"this_property": ["r²SCAN single point with electric field gradients, 2 runs (18 atoms, spin-polarised): 78 s (432 k-points) and 1.9 min (864 k-points) on 16 vCPUs (AMD EPYC).", "r²SCAN single point (18 atoms, 432 k-points, spin-polarised): 69 s on 16 vCPUs (AMD EPYC).", "Together these used 69 vCPU-minutes."]}}